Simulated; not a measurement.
{"material": "A free film of polar orthorhombic (Pca2₁) HfO2 with (001) faces, 4 layers of cations thick, at its crystal's own lattice, with 2 × (O replaced by 2 F) on each face of the cell", "series": ["A free film of polar orthorhombic (Pca2₁) HfO2 with (001) faces, 4 layers of cations thick, at its crystal's own lattice, with both faces ended alike. What changes is the ending.", "A free film of polar orthorhombic (Pca2₁) HfO2 with (001) faces, at its crystal's own lattice, with 2 × (O replaced by 2 F) on each face of the cell. What changes is the thickness.", "A free film of HfO2 with faces that come from the fluorite cube's {100}, 4 layers of cations thick, at its crystal's own lattice, with 2 × (O replaced by 2 F) on each face of the cell. What changes is the phase and its face.", "A free film of a compound in the phase polar orthorhombic (Pca2₁) with (001) faces, 4 layers of cations thick, at its crystal's own lattice, with 2 × (O replaced by 2 F) on each face of the cell. What changes is the compound."], "method": "Plane-wave PAW DFT in VASP 6.6.1, with static nuclei and a 600 eV cutoff, on a neutral periodic film of Hf8O12F8 with 14 Å of vacuum and a dipole correction. It was cut from the crystal's r²SCAN+rVV10 structure (indexed on a cell of 5.225, 5.015 and 5.038 Å at 90.0°, 90.0° and 90.0°), with a face of 5.015 × 5.225 Å at 90.0°. Energies are on a 2×2 k-mesh that is shifted off Γ. Levels are on a 2×2 one with Γ, which can miss a band's edge, and so are HSE06's energies, as differences from r²SCAN+rVV10's. One-shot HSE06 is HSE06's energy and levels on r²SCAN+rVV10's orbitals, without self-consistency. There is no vibrational energy, substrate or electrode. The learned potential PET-MAD, with an electrostatic term of ours, relaxed 1038 arrangements of a face on 1 cut of the crystal, with the inside held, and then 38 whole films. With its steps, r²SCAN+rVV10 relaxed 2 structures, and this is the lowest. The others ended +0.00 eV from it. One that only DFT keeps may have little or no barrier against leaving its phase. No larger cell was searched, and no other phase unless the film fell into it. Every atom was free, with no symmetry. The other functionals' values are single points on that structure and on its crystal's. By our own marks, a film keeps its phase if at most a twentieth of its middle layers' bonds break, as few are new, and as vectors they lie within 0.35 Å of the crystal's on average. A bond that moves by over 1.2 Å counts as broken.", "known_errors": ["We have no measured energy for this sort of ending.", "The crystals' ionisation energies in HSE06, one-shot or self-consistent, against 9 from photoemission on oxides and GaN: 7% off on average (our mark is 10%), and 3 are too large in size; the changes between them are 71% off (mark 50%), and 24 of 27 go the right way. This missed our marks.", "A search with twice the effort, from another seed, found a lower form, by over 0.02 J/m², in 3 of 34 films with an ending or moved ions that keep their phase. The largest gain was 0.09 J/m², or 8% of their mean surface energy.", "The records give the forms so found, but a film with no such start may have missed as much.", "In PBEsol, Quantum ESPRESSO's energies for each area differ from VASP's by 1.1% on average, in 82 of our bare films.", "On average over the 348 of our bare HfO2 films that had both, one-shot HSE06 differs from self-consistent HSE06 by 0.3% in the energy for each area, +0.05 eV (+0.6%) in the ionisation energy and +0.13 eV (+2.5%) in the gap.", "Another code, our DFT code, with its own PAW files, puts the polar, antipolar and tetragonal crystals' r²SCAN+rVV10 energies over the monoclinic's within 2.1 meV per cation of VASP's, and within 3.5%."], "doubts": ["Some of these results are doubtful; see the notes after them."], "thickness_at_the_crystal's_density_nm": 1.01, "r²SCAN+rVV10_phase": "Of the 42 bonds that its middle has as cut, it has broken 4, and it has made 2 new. As vectors they lie 0.67 Å from the crystal's. The coordination there is 6.8. So it has left its phase, as it was cut. Of the compound's crystals that we calculated, each turned and strained to fit, the nearest to its middle is monoclinic (P2₁/c), with the atoms a root-mean-square 0.17 Å off, and the next is non-polar orthorhombic (Pbcn), at 0.33 Å. That is no close fit.", "energies": {"about": "The film's energy over that of its crystal and the gases, for the area of its two faces, so it's their mean. The cell takes up 8 HF and gives off 4 H2O, as free molecules at 0 K.", "excess_energy_J_per_m2": {"r²SCAN+rVV10": -1.44, "r²SCAN": -1.612, "PBEsol": -1.366, "LDA": -1.555, "one-shot HSE06": -1.498, "HSE06": -1.504}, "the_compound's_usual_phase": "monoclinic (P2₁/c)", "the_film's_energy_over_that_phase's_crystal_and_the_gases_meV_per_cation": {"r²SCAN+rVV10": -544.0, "r²SCAN": -597.5, "PBEsol": -498.4, "LDA": -587.1, "one-shot HSE06": -540.8, "HSE06": -542.3}, "its_own_crystal's_part_of_that_meV_per_cation": {"r²SCAN+rVV10": 44.8, "r²SCAN": 61.7, "PBEsol": 60.0, "LDA": 48.6, "one-shot HSE06": 71.9, "HSE06": 72.4}, "coverage": "7.63 × (O replaced by 2 F) per nm²", "energy_of_the_change_from_the_bare_film_eV": {"for": "each (O replaced by 2 F)", "r²SCAN+rVV10": -2.777, "r²SCAN": -2.654, "PBEsol": -2.449, "LDA": -2.919, "one-shot HSE06": -2.4, "HSE06": -2.401, "methods_agree_on_the_sign": "yes"}}, "r²SCAN+rVV10_stress": {"about": "The film's stress beyond its crystal's, as the mean of its two faces. It's positive where a face would shrink, and x is along the cell's first axis.", "excess_stress_N_per_m": {"xx": -3.37, "yy": -4.09, "xy": 0.01}}, "r²SCAN+rVV10_polarisation": {"the_crystal's_bound_charge_by_formal_charges": "0.91 e on each face of the cell (56 μC/cm²), positive on the bottom"}, "levels_eV": {"the_top's_vacuum_over_the_bottom's": {"r²SCAN+rVV10": 0.0, "r²SCAN": 0.0, "PBEsol": 0.0, "LDA": 0.0, "HSE06": 0.0}, "about_the_edges": "Against the vacuum beside each face. The film's own edges are its last filled and first empty levels, wherever in the film they lie.", "the_film's_own_edges": {"r²SCAN+rVV10": {"top": {"ionisation_energy": 7.77, "electron_affinity": 2.84}, "bottom": {"ionisation_energy": 7.78, "electron_affinity": 2.85}, "gap": 4.93}, "one-shot HSE06": {"top": {"ionisation_energy": 8.52, "electron_affinity": 2.35}, "bottom": {"ionisation_energy": 8.52, "electron_affinity": 2.35}, "gap": 6.17}, "HSE06": {"top": {"ionisation_energy": 8.57, "electron_affinity": 2.49}, "bottom": {"ionisation_energy": 8.57, "electron_affinity": 2.49}, "gap": 6.08}}}, "r²SCAN+rVV10_structure": {"about": "Coordinations are Hoppe's effective ones, with their weighted bond lengths. An anion's charge is Bader's, with its hydrogens'. A face's anions are those down to 1.2 Å under its outer layer of cations.", "space_group_within_0.05_A": "P2_1/c", "its_cut_leaves_two_like_faces": false, "the_crystal": {"coordination": 6.8, "bond_A": 2.131, "bader_charge_e": 2.66, "anions": ["4 O on 3 cations at 2.10 Å, -1.32 e", "4 O on 4 cations at 2.17 Å, -1.34 e"]}, "layers_of_cations_from_the_top": {"coordination": [6.9, 6.8, 6.8, 6.9], "bond_A": [2.077, 2.111, 2.111, 2.077], "bader_charge_e": [2.75, 2.65, 2.65, 2.75]}, "spacings_between_them_A": [2.808, 2.319, 2.808], "their_changes_from_the_crystal's_percent": [11.5, -8.0, 11.5], "each_face's_anions_and_any_foreign_ones_inside": {"top": ["4 F on 2 cations at 2.10 Å, -0.74 e", "2 O on 3 cations at 2.06 Å, -1.28 e"], "bottom": ["4 F on 2 cations at 2.10 Å, -0.74 e", "2 O on 3 cations at 2.06 Å, -1.28 e"]}, "cell_A": [[5.015, 0.0, 0.0], [0.0, 5.225, 0.0], [0.0, 0.0, 24.4]], "fractional_positions": {"F": "0.9520 0.8881 0.7131; 0.0466 0.3881 0.7131; 0.4654 0.9741 0.6912; 0.5332 0.4741 0.6912; 0.9655 0.0499 0.3088; 0.0331 0.5500 0.3088; 0.5466 0.6359 0.2869; 0.4520 0.1359 0.2869", "Hf": "0.7899 0.1817 0.6626; 0.2086 0.6817 0.6626; 0.7108 0.5076 0.5475; 0.2877 0.0076 0.5475; 0.2108 0.5162 0.4525; 0.7877 0.0162 0.4525; 0.2899 0.8422 0.3374; 0.7087 0.3423 0.3374", "O": "0.0506 0.9844 0.6163; 0.9480 0.4843 0.6163; 0.5614 0.1964 0.5928; 0.4370 0.6964 0.5928; 0.9957 0.7474 0.5096; 0.0029 0.2474 0.5096; 0.4957 0.2765 0.4904; 0.5029 0.7765 0.4904; 0.0616 0.8276 0.4072; 0.9372 0.3275 0.4072; 0.5506 0.0396 0.3837; 0.4480 0.5395 0.3836"}}, "notes_on_the_results": {"doubts": ["This film has left the phase that it was cut from, so its values are those of what it became, and its energy for each area isn't that phase's surface energy. ", "The bare film leaves this phase, so the energy of the change from it includes that, and is only rough. "]}, "run_times": ["a crystal's r²SCAN+rVV10 relaxation in VASP, with steps from PET-MAD, 6 runs (12 atoms): 264 to 519 s each on 8 vCPUs (AMD EPYC).", "a search of the faces with the learned potential PET-MAD, 5 runs (24 to 28 atoms): 121 to 551 s each on 16 vCPUs (AMD EPYC, Intel Xeon).", "a film's r²SCAN+rVV10 relaxation in VASP, with steps from PET-MAD, 8 runs (24 to 28 atoms): 166 to 2,122 s each on 16 vCPUs (AMD EPYC, Intel Xeon).", "relaxations with the learned potential PET-MAD, 2 runs (24 to 28 atoms): 33 to 37 s each on 8 vCPUs (AMD EPYC).", "a film's single points in VASP, in r²SCAN+rVV10, r²SCAN, PBEsol and the LDA, with Bader's charges by critic2, 2 runs (24 to 28 atoms): 279 to 350 s each on 16 vCPUs (AMD EPYC).", "a film's one-shot HSE06 single point in VASP, after one in r²SCAN+rVV10, 2 runs (24 to 28 atoms): 233 to 281 s each on 16 vCPUs (AMD EPYC, Intel Xeon).", "a film's HSE06 single point in VASP, after one in r²SCAN+rVV10, 2 runs (24 to 28 atoms): 1,032 to 1,152 s each on 16 vCPUs (AMD EPYC).", "a crystal's single points in VASP, in r²SCAN+rVV10, r²SCAN, PBEsol and the LDA, with Bader's charges by critic2, 2 runs (12 atoms): 144 to 257 s each on 8 vCPUs (AMD EPYC).", "a crystal's one-shot HSE06 single point in VASP, after one in r²SCAN+rVV10, 3 runs (12 atoms): 109 to 135 s each on 8 vCPUs (AMD EPYC).", "a crystal's HSE06 single point in VASP, after one in r²SCAN+rVV10 (12 atoms): 427 s on 16 vCPUs (AMD EPYC).", "a crystal's HSE06 single point in VASP, after one in r²SCAN+rVV10, 2 runs (12 atoms): 583 to 599 s each on 32 vCPUs (AMD EPYC).", "a crystal's r²SCAN+rVV10 relaxation in VASP, with steps from PET-MAD, 3 runs (12 to 24 atoms): 415 to 482 s each on 16 vCPUs (AMD EPYC).", "a crystal's single points in VASP, in r²SCAN+rVV10, r²SCAN, PBEsol and the LDA, with Bader's charges by critic2 (12 atoms): 176 s on 16 vCPUs (AMD EPYC).", "a molecule's r²SCAN+rVV10 relaxation in VASP, and its single points in the other functionals, 2 runs (2 to 3 atoms): 457 to 496 s each on 16 vCPUs (AMD EPYC)."]}